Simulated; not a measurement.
{"material": "amorphous SiO₂/largely crystalline HfO₂ with an oxide layer of 75% Sn and 25% C", "family": "dipole layers between amorphous silica and largely crystalline hafnia", "design": {"dopant": "C", "codopant": "Sn", "share": 75}, "added_cations_1e14_per_cm2": {"C": 1.81, "Sn": 5.44}, "method": "Learned potentials made this structure. NEP89 quenched the two films, and PET-MAD relaxed them, and then, with every mass set to 25 u, melted the middle of the stack at 5000 K, held it at 3200 K for 4.5 ps, cooled it to 1400 K in 9 ps and then to 100 K, and relaxed it. r²SCAN at 500 eV (PAW, Γ point, dipole correction) then relaxed it for up to 12 steps, towards 0.12 eV/Å. Atoms tagged 0 stayed where the potentials put them, and those tagged 2 moved as one body. The undoped stacks' and crystalline oxides' values were calculated beforehand in the DFT code, with the same PAW files. A threshold shift is the vacuum step of a blank, which is the same stack with a layer of HfO₂, less this stack's. In trials with C alone, no chain of bonds joined the silica to the hafnia in 12 of 16 cells. The shift of such a cell is that of two separate faces with the oxide between them, and not of a bonded gate stack. About half of the carbon was free CO₂.", "check_against_measurements": "This method missed its check: for six elements, differences between mean shifts were 0.32 V off, where 0.25 was allowed and predicting no change gives 0.44. That supports a large change's direction, and not its size. The other quantities are unchecked. No measured shift was compared for C. No measured shift was compared for Sn.", "limits": "There is no silicon channel, gate metal or fixed charge, and the layer was put at the interface by hand. The potentials have no explicit long-range electrostatics. PET-MAD's energies favour large dipoles more than r²SCAN's do, so it probably exaggerates differences between layers. The slab's free faces can set its gap. The melt's height is fixed by an assumed volume for each oxide, which the added thickness mostly repeats.", "note": "This is one small glass. Its step scatters from glass to glass by 0.6 to 1.2 V, depending on the layer, so only the mean of many is a prediction. A state's shares are as the DFT code divides it among the atoms, and another division would give other shares.", "zero_of_the_shifts": "The blank only adds HfO₂ to HfO₂, which should shift nothing, yet its vacuum step lies 0.26 ± 0.05 V from that of the stack with no layer, for an unknown cause. So the zero of these shifts is unsure by about that much, and those from the blank were mostly more negative than the measured ones. This layer's mean shift is negative from the blank and positive from the stack with no layer, so the calculation doesn't show which way it moves a threshold.", "threshold_shift_of_all_cells_V": {"mean": -0.036, "standard_error": 0.083, "cells": 109, "mean_from_the_stack_with_no_layer": 0.243}, "r2SCAN": {"vacuum_step_hafnia_less_silica_eV": 0.412, "slab_gap_eV": 1.918, "highest_filled_state_shares": {"Si": 0.0, "O": 0.95, "Hf": 0.04, "Sn": 0.0, "C": 0.0}, "lowest_empty_state_shares": {"Si": 0.05, "O": 0.59, "Hf": 0.02, "Sn": 0.33, "C": 0.0}, "threshold_shift_V": -0.809, "largest_force_left_eV_per_angstrom": 0.105, "dopants": {"C": {"effective_coordination_number": 2.48, "oxygen_bond_angstrom": 1.222, "share_of_its_oxygens_on_Si": 0.0, "share_of_its_oxygens_on_Hf": 0.6}, "Sn": {"effective_coordination_number": 4.44, "oxygen_bond_angstrom": 1.989, "share_of_its_oxygens_on_Si": 0.52, "share_of_its_oxygens_on_Hf": 0.39}}, "Si_O_Si_bridges": 41, "oxygens_on_one_Si": 14, "O_O_bonds": 0}, "structure_from_the_learned_potentials": {"cell_angstrom": [10.5, 10.5, 31.0], "elements": "Si O O Si Si Si Si O O Si Si O Si O O O O O O Si O O Si O O O O Si O Si O Si O O O O O O Si O O O Si O Si O Si Si O Si O Si Si O O Si O O O O O O O Si O Si O O O O O O O O O O Hf O O O O O O Hf Hf O Hf Hf Hf Hf O Hf O O Hf Hf Hf O O O O O O Hf Hf O O O O O O O Hf O O Hf O O O O O Hf O Hf O O O O O O O Hf O Hf O Hf Hf O O O Hf O Hf Hf O O O Sn C O O O Sn O O Sn O O O O Sn O O O Sn O C Sn", "tags": "111001111100101010001101100110101000101010111000011100101001101101110101111211211211111112111211211121221121112122111221211122121221121121112211111111111111111111111111", "positions_angstrom": [[7.301, 3.222, 16.062], [4.199, 4.74, 10.798], [3.049, 10.105, 12.046], [3.596, 3.694, 6.806], [5.059, 10.08, 8.626], [8.043, 4.257, 12.225], [3.278, 5.963, 11.382], [0.975, 4.296, 14.301], [0.057, 6.508, 13.106], [3.437, 8.664, 12.726], [6.963, 6.134, 8.393], [6.933, 4.547, 8.684], [9.212, 10.003, 11.276], [4.485, 0.013, 5.415], [8.04, 5.877, 12.022], [4.47, 0.942, 7.929], [2.631, 5.52, 12.806], [0.477, 1.61, 8.073], [4.698, 9.013, 7.478], [1.615, 8.083, 7.264], [3.82, 7.474, 11.652], [10.156, 5.813, 9.535], [4.222, 6.594, 6.758], [0.526, 4.448, 11.678], [8.337, 3.644, 10.747], [10.227, 4.294, 7.415], [6.672, 10.283, 8.792], [4.05, 0.622, 11.237], [6.591, 4.649, 15.729], [5.058, 1.201, 6.412], [8.991, 3.467, 13.293], [3.952, 9.093, 6.014], [9.946, 10.467, 9.906], [4.401, 7.62, 5.478], [2.312, 8.982, 6.055], [0.42, 6.954, 7.192], [2.182, 8.341, 13.677], [8.428, 6.353, 7.69], [4.327, 3.341, 9.917], [5.656, 6.439, 7.501], [10.27, 9.9, 12.525], [4.059, 3.789, 8.353], [6.891, 6.264, 16.023], [3.513, 2.035, 10.566], [7.295, 3.285, 9.576], [4.502, 2.638, 5.962], [7.608, 0.792, 7.893], [0.862, 3.185, 7.89], [8.03, 2.126, 8.765], [7.598, 7.263, 11.247], [1.02, 6.876, 15.877], [0.882, 5.019, 10.219], [9.959, 5.845, 7.931], [2.048, 3.235, 6.79], [8.105, 0.628, 11.718], [10.395, 0.1, 8.326], [6.502, 7.959, 12.196], [1.39, 3.783, 9.316], [3.802, 5.15, 6.157], [4.47, 10.03, 10.092], [7.11, 1.896, 14.972], [8.996, 0.065, 7.464], [8.694, 4.357, 18.986], [6.242, 8.418, 13.71], [0.916, 9.347, 8.065], [1.048, 5.225, 13.017], [5.847, 2.759, 10.081], [5.173, 0.939, 12.346], [6.688, 1.162, 6.577], [2.054, 6.128, 10.332], [2.917, 7.122, 7.673], [6.937, 6.95, 9.8], [3.885, 0.019, 21.501], [3.674, 5.489, 20.871], [7.695, 10.324, 17.112], [6.791, 0.338, 25.585], [9.926, 7.602, 16.982], [2.17, 10.459, 18.763], [8.721, 6.115, 23.945], [1.592, 3.463, 20.808], [0.473, 7.176, 18.693], [9.985, 4.074, 23.203], [3.016, 7.673, 16.379], [7.715, 2.653, 19.605], [2.232, 5.84, 19.454], [1.87, 2.396, 18.551], [0.098, 3.567, 19.33], [5.243, 6.935, 21.076], [0.234, 2.407, 22.31], [5.319, 5.915, 24.454], [9.061, 7.353, 21.63], [5.616, 2.504, 22.724], [9.786, 1.56, 18.403], [3.632, 9.506, 24.413], [5.745, 10.153, 20.807], [10.406, 6.01, 22.615], [7.658, 7.693, 23.238], [3.978, 2.587, 21.455], [4.678, 8.789, 13.774], [8.549, 8.042, 18.606], [6.704, 4.916, 25.428], [10.018, 9.734, 20.423], [0.424, 7.616, 23.708], [5.551, 9.957, 24.394], [0.909, 0.946, 17.406], [6.552, 8.538, 21.711], [7.465, 2.781, 23.495], [6.254, 6.155, 22.686], [7.369, 0.566, 19.831], [3.929, 7.697, 22.351], [2.043, 2.578, 23.329], [1.021, 4.774, 18.037], [2.796, 0.65, 23.157], [6.117, 7.986, 24.565], [9.404, 2.547, 20.77], [1.242, 8.83, 19.592], [2.984, 7.651, 19.074], [6.437, 0.37, 22.777], [4.677, 4.202, 23.431], [10.025, 1.01, 15.207], [3.565, 6.646, 24.956], [2.975, 4.196, 22.33], [6.48, 3.0, 20.944], [8.789, 10.058, 18.829], [8.6, 9.372, 23.856], [9.944, 0.906, 23.3], [1.281, 8.083, 21.374], [8.956, 2.502, 25.534], [1.18, 2.602, 16.182], [1.892, 5.741, 22.922], [4.512, 1.392, 23.981], [8.68, 6.37, 19.789], [10.485, 5.378, 20.556], [8.233, 1.031, 24.415], [4.885, 9.888, 16.843], [10.346, 9.295, 22.531], [8.358, 4.158, 24.63], [10.479, 9.569, 17.599], [1.472, 0.883, 21.423], [6.834, 6.105, 20.076], [2.515, 7.774, 23.712], [1.51, 9.705, 23.461], [2.891, 1.51, 20.132], [4.545, 8.167, 17.73], [2.434, 1.601, 13.809], [7.066, 9.836, 14.0], [8.444, 6.395, 16.481], [8.391, 10.423, 15.332], [2.346, 0.888, 14.697], [5.318, 8.598, 19.562], [9.582, 8.716, 15.166], [3.543, 4.91, 18.336], [6.869, 1.659, 12.873], [4.766, 1.059, 19.287], [8.868, 3.462, 16.252], [0.263, 8.349, 13.592], [6.591, 3.612, 12.648], [3.944, 2.426, 16.436], [2.826, 5.549, 15.767], [8.73, 8.43, 11.088], [10.16, 3.014, 14.861], [2.219, 0.123, 15.583], [6.694, 7.214, 14.692], [5.853, 6.857, 17.103], [5.171, 1.227, 17.375], [6.737, 2.555, 17.504], [2.309, 6.683, 16.022], [2.598, 3.844, 16.981]]}, "structure_after_r2SCAN": {"cell_angstrom": [10.5, 10.5, 31.0], "elements": "Si O O Si Si Si Si O O Si Si O Si O O O O O O Si O O Si O O O O Si O Si O Si O O O O O O Si O O O Si O Si O Si Si O Si O Si Si O O Si O O O O O O O Si O Si O O O O O O O O O O Hf O O O O O O Hf Hf O Hf Hf Hf Hf O Hf O O Hf Hf Hf O O O O O O Hf Hf O O O O O O O Hf O O Hf O O O O O Hf O Hf O O O O O O O Hf O Hf O Hf Hf O O O Hf O Hf Hf O O O Sn C O O O Sn O O Sn O O O O Sn O O O Sn O C Sn", "tags": "111001111100101010001101100110101000101010111000011100101001101101110101111211211211111112111211211121221121112122111221211122121221121121112211111111111111111111111111", "positions_angstrom": [[7.266, 3.277, 16.086], [4.185, 4.738, 10.809], [3.014, 10.116, 12.032], [3.596, 3.694, 6.806], [5.059, 10.08, 8.626], [8.015, 4.241, 12.239], [3.268, 5.966, 11.402], [0.905, 4.37, 14.33], [0.047, 6.564, 13.062], [3.417, 8.688, 12.732], [6.963, 6.134, 8.393], [6.933, 4.547, 8.684], [9.211, 9.991, 11.281], [4.485, 0.013, 5.415], [7.986, 5.867, 12.04], [4.47, 0.942, 7.929], [2.605, 5.521, 12.814], [0.477, 1.61, 8.073], [4.698, 9.013, 7.478], [1.615, 8.083, 7.264], [3.804, 7.478, 11.678], [10.158, 5.812, 9.532], [4.222, 6.594, 6.758], [0.515, 4.466, 11.682], [8.323, 3.649, 10.752], [10.227, 4.294, 7.415], [6.672, 10.283, 8.792], [4.032, 0.621, 11.232], [6.574, 4.714, 15.746], [5.058, 1.201, 6.412], [8.986, 3.502, 13.309], [3.952, 9.093, 6.014], [9.944, 10.458, 9.905], [4.401, 7.62, 5.478], [2.312, 8.982, 6.055], [0.42, 6.954, 7.192], [2.174, 8.366, 13.698], [8.428, 6.353, 7.69], [4.318, 3.345, 9.924], [5.656, 6.439, 7.501], [10.265, 9.878, 12.525], [4.059, 3.789, 8.353], [6.857, 6.326, 16.061], [3.502, 2.037, 10.56], [7.288, 3.283, 9.579], [4.502, 2.638, 5.962], [7.608, 0.792, 7.893], [0.862, 3.185, 7.89], [8.03, 2.126, 8.765], [7.585, 7.26, 11.261], [1.007, 6.983, 15.911], [0.882, 5.021, 10.223], [9.959, 5.845, 7.931], [2.048, 3.235, 6.79], [8.107, 0.624, 11.721], [10.395, 0.1, 8.326], [6.514, 7.989, 12.218], [1.39, 3.783, 9.316], [3.802, 5.15, 6.157], [4.458, 10.028, 10.087], [7.069, 1.949, 14.997], [8.996, 0.065, 7.464], [8.699, 4.415, 19.049], [6.23, 8.469, 13.724], [0.916, 9.347, 8.065], [1.014, 5.258, 13.023], [5.837, 2.759, 10.071], [5.16, 0.922, 12.336], [6.688, 1.162, 6.577], [2.056, 6.126, 10.334], [2.917, 7.122, 7.673], [6.927, 6.941, 9.808], [3.881, 0.055, 21.542], [3.674, 5.534, 20.917], [7.67, 10.411, 17.155], [6.795, 0.382, 25.633], [9.897, 7.661, 17.039], [2.15, 10.504, 18.818], [8.725, 6.159, 23.993], [1.604, 3.492, 20.852], [0.382, 7.215, 18.778], [9.989, 4.118, 23.252], [3.038, 7.712, 16.373], [7.69, 2.728, 19.669], [2.21, 5.875, 19.527], [1.858, 2.44, 18.586], [0.089, 3.604, 19.387], [5.265, 6.956, 21.136], [0.23, 2.453, 22.369], [5.322, 5.959, 24.503], [9.08, 7.395, 21.68], [5.616, 2.558, 22.79], [9.794, 1.59, 18.434], [3.635, 9.55, 24.461], [5.737, 10.189, 20.863], [10.407, 6.053, 22.682], [7.661, 7.737, 23.287], [3.975, 2.612, 21.526], [4.667, 8.846, 13.759], [8.517, 8.131, 18.636], [6.707, 4.96, 25.477], [9.997, 9.782, 20.472], [0.427, 7.66, 23.757], [5.555, 10.001, 24.443], [0.918, 0.983, 17.445], [6.55, 8.584, 21.759], [7.469, 2.825, 23.543], [6.27, 6.189, 22.733], [7.351, 0.625, 19.874], [3.948, 7.724, 22.408], [2.047, 2.622, 23.378], [0.997, 4.825, 18.08], [2.799, 0.694, 23.206], [6.12, 8.029, 24.613], [9.397, 2.589, 20.813], [1.218, 8.876, 19.639], [2.913, 7.684, 19.054], [6.44, 0.414, 22.826], [4.681, 4.246, 23.48], [9.991, 1.05, 15.173], [3.568, 6.69, 25.005], [2.977, 4.237, 22.388], [6.468, 3.089, 21.0], [8.786, 10.138, 18.889], [8.603, 9.416, 23.904], [9.947, 0.95, 23.348], [1.3, 8.143, 21.414], [8.959, 2.546, 25.582], [1.16, 2.64, 16.208], [1.895, 5.785, 22.97], [4.515, 1.436, 24.029], [8.721, 6.446, 19.831], [10.531, 5.417, 20.609], [8.237, 1.074, 24.464], [4.864, 9.937, 16.893], [10.349, 9.348, 22.595], [8.361, 4.201, 24.678], [10.47, 9.616, 17.625], [1.468, 0.927, 21.474], [6.878, 6.186, 20.121], [2.518, 7.817, 23.761], [1.513, 9.749, 23.509], [2.883, 1.564, 20.188], [4.518, 8.221, 17.782], [2.594, 1.672, 13.884], [7.047, 9.903, 14.016], [8.408, 6.468, 16.523], [8.37, 10.47, 15.381], [2.427, 0.945, 14.757], [5.262, 8.625, 19.621], [9.543, 8.76, 15.195], [3.516, 4.929, 18.409], [6.853, 1.612, 12.907], [4.76, 1.116, 19.331], [8.835, 3.508, 16.273], [0.256, 8.378, 13.658], [6.576, 3.556, 12.643], [3.915, 2.46, 16.501], [2.765, 5.582, 15.826], [8.722, 8.419, 11.081], [10.132, 3.051, 14.898], [2.224, 0.159, 15.612], [6.667, 7.291, 14.735], [5.814, 6.902, 17.145], [5.163, 1.276, 17.425], [6.705, 2.626, 17.532], [2.295, 6.742, 16.05], [2.571, 3.878, 17.044]]}, "run_times": ["melt and quench of 2 cells with the learned potential PET-MAD, 64 runs (168 atoms): 2,251 to 5,944 s each on 4 vCPUs (AMD EPYC, Intel Xeon).", "r²SCAN relaxation, 119 runs (168 atoms): 182 to 920 s each on 16 vCPUs (AMD EPYC, Intel Xeon).", "HSE06 single point, 4 runs (168 atoms): 528 to 928 s each on 16 vCPUs (AMD EPYC, Intel Xeon)."]}